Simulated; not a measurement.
{"formula": "K2TiF6", "space_group": "P-3m1", "property": "surface energy and band edges", "of": {"face": "(1 0 -1 0)", "termination": "K, with F at 0.09 Å beneath it as cut"}, "method": {"name": "r²SCAN on a slab, with HSE06 for the band edges that are marked so", "program": "dft", "known_error": "In our tests on ten faces, ionisation energies were on average 0.4 eV off in HSE06 and 0.8 in r²SCAN, and up to 1.1 and 1.7 too low (MgO), and seven faces' affinities 0.3 and 0.4 eV off on average, and up to 0.9 and 1.2; the surface energy is untested."}, "notes": ["The cut breaks 30.5 K–F (2.79 to 2.98 Å) bonds per nm², for the two new faces together.", "The slab is bare and stoichiometric. A learned potential (PET-OMat) chose its cut and starting positions, from which r²SCAN relaxed it, with its middle held. A reconstruction may have been missed.", "The remaining notes are on the crystal's structure and ground state.", "The gap of a halide in r²SCAN is typically 25 to 35% too narrow, by our tests."], "structure": {"cell": {"a": 5.7, "c": 4.603}, "sites": [["K", "2d", "1/3", "2/3", 0.2998], ["Ti", "1a", 0, 0, 0], ["F", "6i", 0.1576, 0.8424, 0.7735]], "relaxed_in": "r²SCAN", "starting_structure": "a measured one from the Crystallography Open Database", "slab": {"atoms": 45, "thickness_A": 24.7, "surface_cell": {"a": 4.6, "b": 5.7, "gamma": 90.0}}}, "values": {"surface_energy_J_per_m2": 0.25, "ionisation_energy_eV": 7.89, "electron_affinity_eV": 2.41, "ionisation_energy_hse06_eV": 9.01, "electron_affinity_hse06_eV": 1.86, "gap_at_face_eV": 5.47, "tensile_surface_stress_averaged_over_directions_N_per_m": 0.1, "outer_atoms_move_out_from_slab_middle_A": {"K": -0.24}}, "ground_state": {"method": "r²SCAN", "program": "dft", "energy_above_hull_meV_per_atom": 0, "magnetic_order": "none"}, "run_times": {"this_property": ["The learned potential PET-OMat, first guess at the structure, which DFT may not use (9 atoms): 9 s on 4 vCPUs (AMD EPYC).", "The learned potential PET-OMat, screening and relaxations of candidate slabs, 3 runs (at most 128 atoms): from 44 s (1 face) to 3.8 min (12 faces) on 16 vCPUs (AMD EPYC), summing to 5.3 min.", "r²SCAN relaxation in a fixed cell (27 atoms, 9 k-points, cell with vacuum, 5 steps): 21 s on 4 vCPUs (Intel Xeon).", "r²SCAN relaxation in a fixed cell, 5 runs (cell with vacuum): from 15 s (45 atoms, 9 k-points, 3 steps) to 26 s (45 atoms, 12 k-points, 4 steps) on 16 vCPUs (Intel Xeon), summing to 1.8 min.", "r²SCAN single point, 9 runs: from 11 s (9 atoms, 96 k-points) to 41 s (36 atoms, 9 k-points, cell with vacuum) on 4 vCPUs (Intel Xeon), summing to 4.0 min.", "r²SCAN single point, 3 runs (cell with vacuum): from 10 s (36 atoms, 16 k-points) to 32 s (54 atoms, 16 k-points) on 16 vCPUs, summing to 61 s.", "r²SCAN single point with band energies, 3 runs (cell with vacuum): from 25 s (45 atoms, 16 k-points, bands at 12 k-points) to 70 s (54 atoms, 16 k-points, bands at 26 k-points) on 16 vCPUs (Intel Xeon), summing to 2.7 min.", "r²SCAN single point with band energies, 2 runs (9 atoms, bands at 1 k-point): 5 s (80 k-points) and 6 s (48 k-points) on 4 vCPUs (Intel Xeon).", "HSE06 single point with band energies (9 atoms, 48 k-points, bands at 3 k-points): 11 s on 16 vCPUs (AMD EPYC).", "HSE06 single point, 3 runs (9 k-points, cell with vacuum): from 15 s to 69 s (both of those: 27 atoms) on 16 vCPUs (Intel Xeon), summing to 2.3 min.", "Together these used 3.9 vCPU-hours.", "These runs were for 3 cuts of its faces together."]}}